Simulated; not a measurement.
{"formula": "Sr5OS4", "space_group": "I4", "property": "spontaneous polarisation and its reversal", "method": {"name": "r²SCAN+rVV10, by the Berry phase along a path from a relaxed non-polar structure, at 0 K", "program": "The DFT code, with our own scripts for that structure, the path, the branch and the barrier", "known_error": "In our tests on 22 ferroelectric phases, the polarisation at 0 K was typically 28% from the one measured at finite temperature and usually too high, by half or more in all five with barriers under 5 meV per atom. At worst it was 6.6 times the measured one in SrBi₂Ta₂O₉ and 3.5 times in Sn₂P₂S₆, or 1.9 and 2.3 times other published values, which we took up only after seeing those misses. No measurement tests the barrier or the field."}, "notes": ["The polarisation is the change from the reference, a non-polar structure halfway to the reversed crystal, on the one branch that the Berry phase follows over 5 points of a path from there to the crystal, which are interpolated and not relaxed. It is the charge that this route carries, and one that moves other atoms, or turns whole molecules, can give another size or the opposite sign.", "The reference was relaxed with its symmetry held, and is given with its own axes, origin and order of sites.", "The shifts of the crystal's sites run from the reference to the crystal, and are measured from the mean of the O atoms.", "The reference is the top of the path. Another route could be easier.", "The ideal field comes from the path's steepest slope of the energy against the polarisation, with the whole crystal turning over at once. Real crystals switch at far lower fields, by moving the walls between domains, if they don't break down first.", "References were sought only in the crystal's primitive cell. An antipolar order that needs a larger cell wasn't tried, and could lie far lower, even below the crystal.", "The remaining notes are on the crystal's structure and ground state.", "The gap in r²SCAN+rVV10 is typically 20 to 30% too narrow, by our tests."], "caution": "Some of these results are doubtful; see the notes after them.", "structure": {"cell": {"a": 9.22, "c": 5.959}, "sites": [["Sr", "2a", 0, 0, 0], ["Sr", "8c", 0.0906, 0.2784, 0.4559], ["O", "2a", 0, 0, 0.415], ["S", "8c", 0.0955, 0.2992, 0.9536]], "relaxed_in": "r²SCAN+rVV10", "starting_structure": "a calculated one from the Alexandria database"}, "values": {"spontaneous_polarisation_μC_per_cm2": 7.8, "switching_barrier_upper_bound_meV_per_atom": 5.8, "polar_well_depth_upper_bound_meV_per_atom": 5.8, "ideal_switching_field_upper_bound_MV_per_cm": 7.2, "its_components_along_the_axes_μC_per_cm2": {"c": 7.8}, "quanta_between_branches_μC_per_cm2": {"c": 37.7}, "shifts_along_the_polarisation_Å": {"Sr1": 0.51, "Sr2": 0.24, "O": 0.0, "S": 0.23}, "reference_band_gap_eV": 2.88, "reference_energy_above_the_crystal_meV_per_atom": 5.8, "reference_structure": {"space_group": "I4/m", "cell": {"a": 9.228, "c": 5.909}, "sites": [["Sr", "2a", 0, 0, 0], ["Sr", "8h", 0.2231, 0.4102, 0], ["O", "2b", 0, 0, 0.5], ["S", "8h", 0.0953, 0.7009, 0]]}}, "ground_state": {"method": "r²SCAN+rVV10", "program": "dft", "energy_above_hull_meV_per_atom": 81, "magnetic_order": "none"}, "notes_on_the_results": {"notes": ["The path has a gap at every point that was calculated.", "The search went on to far references, which take a large shear, or a shift of over 1.2 Å for some atom or 0.56 Å as a root mean square. Their paths' values are printed only for comparison, since a real crystal may well not switch by so long a route.", "A far one, in space group I4/mmm, lies 219 meV per atom above the crystal. Its unrelaxed path's barrier is 219 meV per atom, and it carries 7.8 μC/cm².", "A far one, in space group P-1, lies 434 meV per atom above the crystal. Its unrelaxed path's barrier is 434 meV per atom, and it carries 29.9 μC/cm²."]}, "run_times": {"this_property": ["r²SCAN+rVV10 relaxation, 2 runs (10 atoms, 45 k-points): 11 s (4 steps) and 21 s (6 steps) on 4 vCPUs (Intel Xeon).", "r²SCAN+rVV10 relaxation, 2 runs (10 atoms): 5 s (36 k-points, 2 steps) and 23 s (48 k-points, 11 steps) on 16 vCPUs (Intel Xeon).", "r²SCAN+rVV10 single point, 2 runs (10 atoms, 160 k-points): 19 to 21 s each on 4 vCPUs (Intel Xeon).", "r²SCAN+rVV10 single point (10 atoms, 150 k-points): 11 s on 16 vCPUs (Intel Xeon).", "r²SCAN+rVV10 single point with band energies, 6 runs (10 atoms): from 12 s (45 k-points, bands at 13 k-points) to 18 s (36 k-points, bands at 7 k-points) on 4 vCPUs (Intel Xeon), summing to 92 s.", "r²SCAN+rVV10 single point with band energies (10 atoms, 36 k-points, bands at 124 k-points): 9 s on 16 vCPUs (Intel Xeon).", "r²SCAN+rVV10 single point with Berry-phase polarisation, 15 runs (10 atoms): from 19 s (5×5×5 k-mesh) to 36 s (6×6×6 k-mesh) on 4 vCPUs (Intel Xeon), summing to 7.0 min.", "r²SCAN+rVV10 single point with Berry-phase polarisation, 9 runs (10 atoms, 6×6×6 k-mesh): 14 to 34 s each on 16 vCPUs (Intel Xeon), summing to 3.8 min.", "The learned potential PET-OMat, screening of polarisation-switching paths (10 atoms, 2 paths): 9 s on 4 vCPUs (Intel Xeon).", "Together these used 1.9 vCPU-hours."]}}